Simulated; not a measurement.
{"material": "LaSi₂ on BP(001)", "family": "semiconductors under one contact", "design": {"semiconductor": "BP", "face": "(001)", "contact": "LaSi2"}, "name": "LaSi₂ on BP(001)", "semiconductor": "BP", "semiconductor_face": "(001)", "contact": "LaSi2", "contact_structure": "ThSi₂ type", "contact_space_group": "I4_1/amd", "spin": "none, so any magnetic order is left out", "terminating_element": null, "segregated_element": null, "method": "Periodic cells of alternating semiconductor and contact, each with two interfaces and its own orientation of the contact, which takes the strain. The learned potential PET-MAD chose each cell's endings and arrangement. Our DFT code then relaxed all but the semiconductor's middle in r²SCAN (PAW, 480 eV). A barrier joins r²SCAN's Fermi level to the bulk's HSE06 band edges through the electrostatic potential in that middle, with spin–orbit coupling in the valence edge. It and the interface energy are means of the cell's two interfaces. The interface energy is against the bulk semiconductor and the strained contact, whose strain energy is the learned potential's, at the chemical potentials given, which are in the middle of any range that is left free, and against the pure element for any added atoms. That with no reservoir has each cell at the potentials that favour it least, of those that the two crystals allow. A relaxation has settled once its forces are under 0.12 eV/Å and the next step promises under 0.03 eV, or once they are under 0.35 eV/Å and two steps have gained under 0.03 eV.", "check_against_measurements": {"summary": "The calculated electron barriers were compared with 84 published values, for cleanly laid metals and a few silicides on 16 semiconductors, and their difference between two semiconductors under one contact was 0.42 eV off (root mean square), or 0.38 eV without two partly finished cases. Diamond, SiC, GaN and ZnO were then set aside, as their barriers had been 0.6 to 1.2 eV off in separate checks of changing the contact, and on the other eleven it was 0.30 eV off, against 0.58 eV for predicting none, with barriers that were 0.16 eV too low on average, and nearly 0.4 eV on ZnS, ZnTe and CdTe. The difference between two contacts on one III–V crystal was worse than predicting none, and so was that between two nitrides or other such compounds on Si or Ge. On Ge, counting a later comparison, six of the seven contacts that were calculated under 0.35 eV measure 0.49 to 0.60. The ordered alloys, InAs, GaSb, AlSb, AlP, BP, BAs, BeTe, CdSe, the polar faces of CdS, compound contacts on any of these but Si and Ge, hole barriers, interface energies and the effect of changing the face are unchecked.", "properties": {"electron barrier": {"bar": "missed, with an error in a change of 0.42 eV, against a bar of 0.40 and 1.50 for predicting no change, once two partly finished cases are counted", "least_change_taken_as_resolved": "0.45 eV"}}, "failed": {"a barrier's change between two contacts on one III–V crystal": "an error in a change of 0.22 eV, against a bar of 0.40 and 0.17 for predicting no change", "a barrier's change between two nitrides or other such compounds on Si or Ge": "an error in a change of 0.36 eV, against a bar of 0.40 and 0.26 for predicting no change"}}, "notes": ["with one cell, the barrier is that of the arrangement found, and another search could give a different one", "every interface is clean and at 0 K; the search lets the outer 3 to 4 Å of each crystal mix, which for a reactive metal can take up most or all of the contact, as that may be only 11 Å thick", "the search is short and can miss the lowest arrangement, and the barriers have no image lowering or band bending", "the k-mesh is shifted to leave out the zone's centre, so states at a band's very edge aren't sampled; a negative barrier means that the Fermi level lies in the band, and its size is rough", "VASP supplied the band edges' small steps from the k-mesh to the true extrema, and the spin–orbit shift"], "caution": "Some of these results are doubtful; see the notes after them.", "electron_barrier_eV": 0.85, "hole_barrier_eV": 1.1, "hse06_band_gap_eV": 1.95, "interface_energy_J_per_m2": 0.19, "interface_energy_with_no_reservoir_J_per_m2": 0.98, "values_are": "means over the cells", "cells_without_a_result": 0, "barrier_standard_error_eV": 0.14, "barrier_standard_error_is": "from the 0.14 eV by which such a contact's cells usually scatter", "chemical_potentials_against_the_elements_eV": {"B": -0.48, "P": -0.48, "La": -1.06, "Si": -0.53}, "cells": [{"contact_face": "(001)", "contact_strains_percent": [3.6, 3.5], "area_angstrom2": 41.1, "formula": "B36La12P40Si20", "electron_barrier_eV": 0.85, "hole_barrier_eV": 1.1, "interface_energy_J_per_m2": 0.19, "k_mesh": [4, 4, 1], "largest_force_eV_per_angstrom": 0.073, "relaxation_settled": true, "thickest_mixed_layer_angstrom": 0.0, "contact_atoms": 32, "contact_atoms_over_3.6_angstrom_from_the_semiconductors": 28, "structure_from_the_learned_potential": {"lattice_angstrom": [[6.409, 0.0, 0.0], [0.0, 6.409, 0.0], [0.0, 3.203, 41.721]], "species": ["Si", "Si", "Si", "Si", "La", "La", "P", "P", "P", "P", "B", "B", "B", "B", "P", "P", "P", "P", "B", "B", "B", "B", "P", "P", "P", "P", "B", "B", "B", "B", "P", "P", "P", "P", "B", "B", "B", "B", "P", "P", "P", "P", "B", "B", "B", "B", "P", "P", "P", "P", "B", "B", "B", "B", "P", "P", "P", "P", "B", "B", "B", "B", "P", "P", "P", "P", "B", "B", "B", "B", "P", "P", "P", "P", "B", "B", "B", "B", "P", "P", "P", "P", "La", "La", "Si", "Si", "Si", "Si", "La", "La", "Si", "Si", "Si", "Si", "La", "La", "Si", "Si", "Si", "Si", "La", "La", "Si", "Si", "Si", "Si", "La", "La"], "cartesian_positions_angstrom": [[1.633, 6.373, -14.665], [4.77, 3.255, -14.66], [3.209, 1.599, -13.565], [0.014, 4.812, -13.53], [6.411, 1.61, -12.527], [3.205, 4.817, -12.253], [4.808, 2.782, -10.211], [1.606, 0.423, -10.212], [1.599, 2.784, -10.209], [4.814, 0.422, -10.208], [3.206, 3.11, -9.082], [3.208, 0.097, -9.082], [6.41, 3.11, -9.077], [0.004, 0.098, -9.078], [0.0, 4.809, -8.049], [3.207, 4.808, -8.043], [3.208, 1.603, -7.842], [0.002, 1.604, -7.843], [4.809, 4.807, -6.868], [1.603, 4.807, -6.871], [1.605, 1.603, -6.746], [4.809, 1.602, -6.744], [1.604, -0.021, -5.671], [1.605, 3.226, -5.671], [4.808, -0.022, -5.669], [4.809, 3.226, -5.669], [3.206, 3.219, -4.534], [3.205, -0.014, -4.533], [6.412, 3.218, -4.534], [6.411, -0.013, -4.534], [3.205, 4.807, -3.399], [3.205, 1.602, -3.399], [6.409, 4.807, -3.399], [6.409, 1.602, -3.399], [4.807, 1.602, -2.266], [4.807, 4.807, -2.266], [1.602, 1.602, -2.266], [1.602, 4.807, -2.266], [4.807, 3.205, -1.133], [4.807, 0.0, -1.133], [1.602, 3.205, -1.133], [1.602, 0.0, -1.133], [0.0, 0.0, 0.0], [0.0, 3.205, 0.0], [3.205, 0.0, 0.0], [3.205, 3.205, 0.0], [0.0, 1.602, 1.133], [0.0, 4.807, 1.133], [3.205, 1.602, 1.133], [3.205, 4.807, 1.133], [1.602, 4.807, 2.266], [1.602, 1.602, 2.266], [4.807, 4.807, 2.266], [4.807, 1.602, 2.266], [1.602, 0.0, 3.399], [1.602, 3.205, 3.399], [4.807, 0.0, 3.399], [4.807, 3.205, 3.399], [3.218, 3.204, 4.534], [3.218, 0.001, 4.534], [-0.014, 3.204, 4.534], [-0.013, 0.001, 4.534], [3.224, 4.806, 5.669], [3.225, 1.602, 5.67], [-0.024, 4.806, 5.669], [-0.024, 1.602, 5.67], [1.601, 1.603, 6.744], [1.6, 4.807, 6.743], [4.805, 1.601, 6.871], [4.805, 4.807, 6.869], [1.6, 3.205, 7.841], [1.601, -0.0, 7.841], [4.804, 3.204, 8.043], [4.805, 6.408, 8.049], [0.095, 0.002, 9.075], [3.105, 6.407, 9.077], [0.092, 3.204, 9.08], [3.105, 3.202, 9.081], [0.418, 4.81, 10.203], [0.421, 1.603, 10.208], [2.778, 1.595, 10.207], [2.776, 4.803, 10.208], [4.794, 3.198, 12.251], [1.593, 6.399, 12.523], [4.808, 6.402, 13.527], [1.61, 3.202, 13.563], [6.362, 1.635, 14.656], [3.243, 4.776, 14.661], [6.406, 4.797, 15.775], [3.208, 1.601, 15.775], [3.221, 4.782, 17.008], [6.399, 1.601, 17.006], [1.607, 6.399, 18.005], [4.813, 3.195, 18.018], [4.806, 6.402, 19.174], [1.601, 3.197, 19.172], [1.599, 6.407, 20.344], [4.806, 3.206, 20.353], [3.206, 1.596, 21.364], [0.005, 4.803, 21.373], [6.408, 1.6, 22.544], [3.204, 4.805, 22.548], [3.209, 1.598, 23.698], [6.414, 4.803, 23.711], [1.615, 3.185, 24.708], [4.798, 6.418, 24.712], [4.803, 3.198, 25.941], [1.609, 6.411, 25.942]]}, "structure_relaxed_in_r2scan": {"lattice_angstrom": [[6.409, 0.0, 0.0], [0.0, 6.409, 0.0], [-0.0, 3.2, 41.788]], "species": ["Si", "Si", "Si", "Si", "La", "La", "P", "P", "P", "P", "B", "B", "B", "B", "P", "P", "P", "P", "B", "B", "B", "B", "P", "P", "P", "P", "B", "B", "B", "B", "P", "P", "P", "P", "B", "B", "B", "B", "P", "P", "P", "P", "B", "B", "B", "B", "P", "P", "P", "P", "B", "B", "B", "B", "P", "P", "P", "P", "B", "B", "B", "B", "P", "P", "P", "P", "B", "B", "B", "B", "P", "P", "P", "P", "B", "B", "B", "B", "P", "P", "P", "P", "La", "La", "Si", "Si", "Si", "Si", "La", "La", "Si", "Si", "Si", "Si", "La", "La", "Si", "Si", "Si", "Si", "La", "La", "Si", "Si", "Si", "Si", "La", "La"], "cartesian_positions_angstrom": [[1.627, 6.38, -14.739], [4.776, 3.243, -14.736], [3.203, 1.599, -13.598], [0.006, 4.809, -13.584], [6.408, 1.606, -12.588], [3.202, 4.81, -12.357], [4.805, 2.791, -10.218], [1.603, 0.415, -10.218], [1.598, 2.786, -10.222], [4.81, 0.421, -10.222], [3.202, 3.101, -9.091], [3.206, 0.105, -9.092], [6.408, 3.107, -9.085], [-0.0, 0.099, -9.085], [-0.001, 4.807, -8.049], [3.204, 4.808, -8.049], [3.204, 1.603, -7.843], [-0.0, 1.603, -7.847], [4.808, 4.806, -6.876], [1.6, 4.808, -6.877], [1.602, 1.603, -6.745], [4.807, 1.603, -6.745], [1.602, -0.022, -5.674], [1.603, 3.227, -5.674], [4.806, -0.022, -5.674], [4.807, 3.226, -5.674], [3.205, 3.22, -4.537], [3.204, -0.016, -4.537], [6.409, 3.22, -4.537], [6.409, -0.016, -4.537], [3.205, 4.807, -3.399], [3.205, 1.602, -3.399], [6.409, 4.807, -3.399], [6.409, 1.602, -3.399], [4.807, 1.602, -2.266], [4.807, 4.807, -2.266], [1.602, 1.602, -2.266], [1.602, 4.807, -2.266], [4.807, 3.205, -1.133], [4.807, 0.0, -1.133], [1.602, 3.205, -1.133], [1.602, 0.0, -1.133], [0.0, 0.0, 0.0], [0.0, 3.205, 0.0], [3.205, 0.0, 0.0], [3.205, 3.205, 0.0], [0.0, 1.602, 1.133], [0.0, 4.807, 1.133], [3.205, 1.602, 1.133], [3.205, 4.807, 1.133], [1.602, 4.807, 2.266], [1.602, 1.602, 2.266], [4.807, 4.807, 2.266], [4.807, 1.602, 2.266], [1.602, 0.0, 3.399], [1.602, 3.205, 3.399], [4.807, 0.0, 3.399], [4.807, 3.205, 3.399], [3.22, 3.205, 4.536], [3.22, 0.0, 4.536], [-0.016, 3.204, 4.536], [-0.016, -0.001, 4.536], [3.226, 4.806, 5.672], [3.226, 1.603, 5.672], [-0.023, 4.805, 5.673], [-0.022, 1.602, 5.673], [1.602, 1.601, 6.743], [1.602, 4.807, 6.743], [4.807, 1.6, 6.874], [4.806, 4.808, 6.874], [1.601, 3.204, 7.839], [1.602, -0.001, 7.844], [4.806, 3.204, 8.046], [4.807, 6.408, 8.046], [0.098, -0.0, 9.082], [3.106, 6.408, 9.081], [0.103, 3.206, 9.088], [3.099, 3.202, 9.087], [0.419, 4.809, 10.218], [0.413, 1.604, 10.214], [2.783, 1.598, 10.217], [2.789, 4.804, 10.212], [4.8, 3.2, 12.341], [1.597, 6.405, 12.576], [4.806, 6.405, 13.567], [1.603, 3.203, 13.581], [6.371, 1.631, 14.719], [3.237, 4.779, 14.72], [6.401, 4.8, 15.861], [3.21, 1.603, 15.863], [3.214, 4.794, 17.017], [6.401, 1.605, 17.016], [1.604, 6.405, 18.062], [4.806, 3.198, 18.073], [4.808, 6.404, 19.218], [1.6, 3.202, 19.218], [1.598, 6.408, 20.354], [4.805, 3.204, 20.362], [3.204, 1.596, 21.405], [0.0, 4.804, 21.412], [6.41, 1.598, 22.548], [3.202, 4.806, 22.548], [3.207, 1.599, 23.694], [6.409, 4.802, 23.705], [1.611, 3.192, 24.751], [4.8, 6.413, 24.754], [4.803, 3.194, 25.906], [1.606, 6.413, 25.908]]}}], "notes_on_the_results": {"notes": ["in cell 1 the two interfaces together are rich in the semiconductor's anions, as the search could choose among a face's endings and add atoms; a real contact with fewer to draw on could have another barrier", "the search could add or remove atoms at the chemical potentials given, as if from a reservoir, and the interface energy includes what that gained; had the two crystals been their only source, with pure elements left over, the same cells would give 0.98 J/m², or less if those elements reacted in turn"]}, "run_times": ["structure search with the learned potential PET-MAD, 2 runs (105 to 108 atoms): 851 to 885 s each on 16 vCPUs (AMD EPYC).", "r²SCAN relaxation in our DFT code (108 atoms): 53 s on 16 vCPUs (AMD EPYC).", "r²SCAN single point in our DFT code (108 atoms): 181 s on 16 vCPUs (AMD EPYC)."]}